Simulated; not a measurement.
{"formula": "Ba6SrZr(BO3)6", "space_group": "R-3", "property": "relaxed structure and formation energy", "method": {"name": "r²SCAN", "program": "dft", "known_error": "On oxides and halides in our tests, it missed measured formation enthalpies by 0.07 eV per atom and volumes by 1% on average. Its competing phases and elements may have used any of our builds. Put on one zero, their energies agreed within 0.13 meV per atom in nine of ten, but about one magnetic run in fifty ended in another state."}, "notes": ["A learned potential took the relaxation's first steps, and DFT finished it. No distortion of lower symmetry was looked for, except any that an order of spins or orbitals brings, so the crystal may be unstable against one.", "The hull is built from a list of measured and predicted phases of these elements, in the same method. Most of those were relaxed by a learned potential and then loosely by DFT, which in a few left the potential's cell as it was.", "In our tests the cohesive energies of 22 transition metals missed by 0.4 eV per atom on average, and a compound carries its elements' errors in proportion.", "A label such as O1 counts that element's sites, in the structure's order.", "Our list of phases has no other structure of this formula, so none was compared.", "The gap in r²SCAN is typically 20 to 30% too narrow, by our tests."], "structure": {"cell": {"a": 12.982, "c": 9.627}, "sites": [["Ba", "18f", 0.0371, 0.4678, 0.3092], ["Sr", "3a", 0, 0, 0], ["Zr", "3b", 0, 0, 0.5], ["B", "18f", 0.0596, 0.1925, 0.2433], ["O", "18f", 0.0092, 0.2575, 0.1995], ["O", "18f", 0.0377, 0.8692, 0.1605], ["O", "18f", 0.0423, 0.1517, 0.3822]], "relaxed_in": "r²SCAN", "before_relaxation": {"source": "a calculated one from the Materials Cloud three-dimensional crystals database, as copied in the data set Massive Atomic Diversity", "space_group": "R-3", "cell": {"a": 12.887, "c": 9.599}, "sites": [["Ba", "18f", 0.0378, 0.4681, 0.3093], ["Sr", "3a", 0, 0, 0], ["Zr", "3b", 0, 0, 0.5], ["B", "18f", 0.0594, 0.1926, 0.2423], ["O", "18f", 0.0083, 0.2583, 0.1983], ["O", "18f", 0.0369, 0.8688, 0.1592], ["O", "18f", 0.0428, 0.1521, 0.3824]]}}, "values": {"formation_energy_eV_per_atom": -3.102, "energy_above_hull_meV_per_atom": 0, "cohesive_energy_eV_per_atom": 6.48, "band_gap_eV": 4.69, "gap_is_direct": false, "least_direct_gap_eV": 4.76, "density_g_per_cm3": 4.81, "volume_Å3_per_atom": 14.63, "magnetic_order": "none", "dimensions_of_bonding": 3, "is_polar": false, "nearest_neighbours_Å": {"B–O": 1.37, "Zr–O": 2.09, "Sr–O": 2.52, "Ba–O": 2.62}, "neighbours": {"Ba": "9 O at 2.62 to 3.06 Å", "Sr": "6 O at 2.52 Å [SrO₆ octahedron, angles 86 to 94°]", "Zr": "6 O at 2.09 Å [ZrO₆ octahedron, angles 87 to 93°]", "B": "3 O (2 at 1.37 and 1 at 1.41 Å)", "O1": "1 B at 1.37 Å and 4 Ba at 2.77 to 3.06 Å", "O2": "1 B at 1.37 Å, 1 Sr at 2.52 Å and 2 Ba at 2.62 and 2.74 Å", "O3": "1 B at 1.41 Å, 1 Zr at 2.09 Å (B–O–Zr 141°) and 3 Ba (1 at 2.85, 1 at 3.00 and 1 at 3.05 Å)"}, "shortest_distances_of_other_pairs_Å": {"Ba–B": 3.12, "Ba–Zr": 3.66, "Ba–Ba": 3.99}, "lowest_mixture_of_other_formulas": [{"formula": "Ba7Zr(BO3)6", "space_group": "R-3", "share_of_atoms": 0.833, "formation_energy_eV_per_atom": -3.091, "structure_is_by_analogy": true}, {"formula": "Sr3(BO3)2", "space_group": "R-3c", "share_of_atoms": 0.115, "formation_energy_eV_per_atom": -3.097, "structure_is_from": "the Materials Project"}, {"formula": "BaZr(BO3)2", "space_group": "R-3c", "share_of_atoms": 0.052, "formation_energy_eV_per_atom": -3.179, "structure_is_from": "the Materials Project"}], "energy_above_that_mixture_meV_per_atom": -7}, "notes_on_the_results": {"notes": ["Through its 9 O, Ba shares faces with 2 Ba and 1 Zr, edges with 5 Ba and 3 B, and corners with 4 Ba, 2 Sr and 3 B. Through its 6 O, Sr shares corners with 12 Ba and 6 B. Through its 6 O, Zr shares faces with 6 Ba, and corners with 6 B. Through its 3 O, B shares edges with 3 Ba, and corners with 3 Ba, 1 Sr and 1 Zr.", "The formation energy is relative to bcc Ba, fcc Sr (ferromagnetic in r²SCAN, unlike the real metal; the moments lower that metal by about 8 meV per Sr atom), ω-Zr (lower in r²SCAN than its usual form), α-rhombohedral B and O₂ molecules.", "No moments survive from a start with parallel spins.", "The band gap is indirect, from a point near k = (0.05, 0.6, 0.24) to Γ. The least direct gap lies at the zone-boundary point k = (0, 1, 0.5). Here k is in the reciprocal axes of the conventional cell."]}, "run_times": {"relaxation_and_ground_state": ["The learned potential PET-MAD, first guess at the structure, which DFT may not use (32 atoms): 13 s on 4 vCPUs (Intel Xeon).", "r²SCAN single point, 2 runs (32 atoms): 8 s (3×3×3 k-mesh, spin-polarised) and 10 s (100 k-points) on 16 vCPUs (AMD EPYC).", "r²SCAN relaxation (32 atoms, 3×3×3 k-mesh, 6 steps): 14 s on 16 vCPUs (AMD EPYC).", "r²SCAN single point with band energies, 5 runs (32 atoms, 3×3×3 k-mesh): from 8 s (bands at 19 k-points) to 16 s (bands at 45 k-points) on 16 vCPUs, summing to 60 s.", "Together these used 25 vCPU-minutes."]}}